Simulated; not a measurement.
{"formula": "La3Rh2CuIn3", "space_group": "P-62m", "property": "Bader charges", "method": {"name": "r²SCAN, with Bader's analysis of the density", "program": "our DFT code", "known_error": "In our tests on over 100 crystals, our DFT code's and VASP's mean charges of an element differed by 0.01 e in the median, and by about 0.3 e at most, in perchlorates, where our DFT code's match a calculation with all the electrons."}, "notes": ["A Bader charge is not an oxidation state: in a salt it's usually smaller, and in an alloy it also counts how the atoms share the space.", "Our own script averages the atoms' charges, and gives any maximum of the density on a bond between two like atoms of a non-metal or metalloid to those atoms.", "Electrons between the atoms, as in an electride, count as an atom's unless the density has a maximum there."], "structure": {"cell": {"a": 7.586, "c": 4.178}, "sites": [["La", "3f", 0.4193, 0, 0], ["Rh", "2d", "1/3", "2/3", 0.5], ["Cu", "1a", 0, 0, 0], ["In", "3g", 0.7593, 0, 0.5]], "relaxed_in": "r²SCAN", "starting_structure": "a calculated one from the Open Quantum Materials Database"}, "values": {"mean_charges_e": {"La": 1.38, "Rh": -1.35, "Cu": -0.69, "In": -0.25}, "mean_basin_volumes_Å3": {"La": 22.3, "Rh": 25.5, "Cu": 18.3, "In": 24.0}}, "ground_state": {"method": "r²SCAN", "program": "our DFT code", "energy_above_hull_meV_per_atom": 0, "magnetic_order": "none"}, "run_times": {"this_property": ["Our DFT code, r²SCAN single point with Bader charges (9 atoms, 588 k-points): 47 s on 4 vCPUs (AMD EPYC)."]}}